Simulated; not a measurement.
{"property": "capture of carriers at a defect's level", "host": "silicon", "formula": "Si", "space_group": "Fd-3m", "defect": "Ni on a site of Si", "symbol": "Ni_Si", "level": "(+1/0)", "series": ["Capture at the levels of Ni_Si in silicon", "Capture at the (+1/0) level of Ni_Si in silicon, alone and with a neighbouring defect", "Capture at the (+1/0) level of defects on a site of Si in silicon", "Capture at the (+1/0) level of Ni on a group-IV site, in several hosts"], "method": "Every value is calculated by DFT, and not measured, in our plane-wave PAW DFT code. Each is under its method's name: the screened hybrid HSE06; DD-r²SCAN, which is r²SCAN with a share of 1/ε∞ = 0.089 of unscreened exact exchange; the middle-range hybrid HISS; or plain r²SCAN, whose gap is too narrow. The cell has 216 sites, on r²SCAN's lattice, with a shifted 2×2×2 k-mesh and smooth cutoffs centred on 360 eV (HSE06 and HISS) and 480 eV (DD-r²SCAN and r²SCAN). Each charge's start came from a search of many sites, shapes and spins in r²SCAN and HSE06. HSE06 relaxed those starts. To find two states that a downhill path joins, one charge's structure is then given the other charge and relaxed. Each method relaxed both states at those spins, and followed each along the line through the minima, with closed shells kept unpolarised. Lower electronic states were searched for at both minima's structures, and not at the other points. The points take a looser SCF tolerance than the default, which moved a test's energy by under 0.2 meV. Where the carrier leaves its orbital on the defect, the difference of the two curves is extended as a straight line. Levels have Kumagai and Oba's correction (Phys. Rev. B 89, 195205), and count from that method's own band edges. Cross-sections follow Alkauskas, Yan and Van de Walle (Phys. Rev. B 90, 075202), on each method's anharmonic curves. All take HSE06's electron–phonon coupling with the bands within 26 meV of the edge, uncorrected for the cell's charge, and a point charge's Sommerfeld factor at HSE06's harmonic mean mass. That analysis is by our own code. There is no spin–orbit coupling, dispersion term, vibrational entropy or narrowing of the gap by vibrations.", "lab_check": {"result": "This kind missed most of the marks that were set before it was compared with measurements. Only its levels passed. The figures are HSE06's, mostly for Si, Ge and GaN, and no gate oxide or silicon nitride was checked.", "levels": "Passed in HSE06 and DD-r²SCAN, and missed in the other two. 55 of 57 were found, and missed by 0.13 eV on average (10% of the gap), and by up to 0.67. DD-r²SCAN's missed by 0.13, HISS's by 0.18 and r²SCAN's by 0.28. Differences within a host missed by 0.14 eV, which is 90% of their mean size, though those over 0.2 eV had the right sign in 93% of pairs. The only three in oxides (Ga₂O₃ and ZnO) were all about 0.4 eV too shallow (34 to 71% of their depth). HSE06's gaps of GaN and AlN are 8% too narrow, and the other hybrids' 5 to 16% too wide. Oxides' gaps may be further off.", "relaxation_energies": "Missed. 20 were too large by 0.17 eV on average (53% of the measured mean), as an offset and not a factor, and the other hybrids' were larger still. In GaN about 0.07 eV of that comes from how the measured ones are defined. Changes within a host were good to 28%, and those over 0.1 eV had the right sign in 96% of pairs. Ten phonon energies were 37% too low, largely as they leave out the ions beyond the cell.", "light": "Missed. All 16 energies were too low, by 0.45 eV on average (17%; DD-r²SCAN's missed by 12% and HISS's by 11%) and by up to 1.3 in ZnO, though changes over 0.2 eV within a host all had the right sign. Ten widths in GaN were within 11% on average, but their order was unreliable.", "cross_sections": "Missed badly. 30 of 44 got a value. The 16 that release under three times their relaxation energy were off by a median factor of 10, and by up to 10⁵. The other 14 were off by a median factor of about 6,000, and by up to 10¹⁰ or more, nearly all too low, as were all 7 at attractive centres.", "barriers": "Missed. The cross-sections' own had a value for only 11, which missed by 0.02 eV on average, or as much as their size. Of the 16 classical barriers on the curves, 8 were under 0.1 eV, and the rest were 0.12 to 2.3 eV. So a high barrier or a small cross-section here doesn't show that the real capture is slow."}, "known_error": "A random sample, of 69 levels of 25 defects, was repeated in HSE06 in a cell about twice as large, at one k-point. In gaps over 2 eV the levels moved by 0.3% of the gap on average, the relaxation energies by 1.5% of their mean and the barriers by 5% of theirs. In narrower gaps those were 1.3%, 7% and 27%, the last mostly in a few cases. Cross-sections typically moved under twofold, but at worst by over 10⁵ (in Ge). By the later, fuller set of those repeats, about one in nine distances between the minima, and one in seven Huang–Rhys factors, moved by 10% or more. Searching 26 crossings in all coordinates changed their barriers by about 20% of their mean, and lowered 5 by over 0.1 eV. In a small cell, VASP's HSE06 repeated 172 sums of the two relaxation energies to 0.3% of their mean in the wider gaps, and to 0.5% in the narrower. In one more it ended in another electronic state, and was 55% higher. A barrier that rests on an extended curve is rough. Searching 47 defects again, with three times the random moves, found a state that was over 0.1 eV lower at 5 of their 154 stable charges (3%), all in oxides.", "definitions": "Q is the mass-weighted distance along the straight line from the higher charge's minimum (x = 0) to the lower's (x = 1). A charge's relaxation energy is its energy at the other's structure above its own minimum. Its phonon energy is from the cell's curvature along Q about that minimum, and its Huang–Rhys factor counts the phonons in its relaxation. A barrier on the curves is the least classical energy at which the two states meet, with the carrier at its band's edge. Tunnelling or a crossing off the line can make a real activation energy far lower, and a repulsive centre's field adds to it. Marcus's is (released − λ)²/4λ, for the mean relaxation energy λ, where the two are within twofold. A capture is inverted if it releases more than the final charge's relaxation energy. Light's energies are vertical ones, between the level and that band's edge. They're given where they lie in the gap and both charges keep the carrier on the defect, and don't show that it glows. A width is at half height, for a Gaussian. It takes one vibration along the line for all those in the cell, and so is narrower than they would give wherever soft and stiff ones both take part. A cross-section is for direct capture by many phonons alone, into one final structure, and is the coefficient over √(3kT/m), with the density-of-states mass. It leaves out capture through excited or hydrogen-like states, other vibrations, Auger capture and light, so a real one can be far larger. The carrier is taken to be in its band, though many oxides trap holes by themselves. A host's atom between the sites, with an empty site beside it, has sometimes just swung aside by about 1 Å, with its bonds whole. A small v is a vacancy.", "notes_with_values_in_HSE06_unless_they_name_another_method": ["Some of these results are doubtful; see the notes after them."], "band_gap_eV": {"HSE06": 1.14, "DD-r²SCAN": 1.15, "HISS": 1.42, "r²SCAN": 0.77}, "level_above_valence_band_eV": {"HSE06": 0.12, "DD-r²SCAN": 0.17, "HISS": 0.22, "r²SCAN": 0.08}, "distance_between_the_minima_u½Å": {"HSE06": 1.92, "DD-r²SCAN": 2.24, "HISS": 2.99, "r²SCAN": 2.02}, "longest_move_of_an_atom_Å": {"HSE06": 0.12, "DD-r²SCAN": 0.15, "HISS": 0.19, "r²SCAN": 0.12}, "states": [{"charge": 1, "net_spin_μB": 1, "structure_in_HSE06": "One Ni lies on a 4-fold site of Si, with 4 Si at 2.28 to 2.29 Å.", "relaxation_energy_eV": {"HSE06": 0.13, "DD-r²SCAN": 0.12, "HISS": 0.18, "r²SCAN": 0.1}, "phonon_energy_meV": {"HSE06": 18, "DD-r²SCAN": 12, "HISS": 14, "r²SCAN": 13}, "Huang_Rhys_factor": {"HSE06": 7.4, "DD-r²SCAN": 10.0, "HISS": 12.0, "r²SCAN": 7.9}}, {"charge": 0, "net_spin_μB": 0, "structure_in_HSE06": "One Ni lies on a 4-fold site of Si, with 4 Si at 2.24 to 2.27 Å.", "relaxation_energy_eV": {"HSE06": 0.16, "DD-r²SCAN": 0.13, "HISS": 0.22, "r²SCAN": 0.11}, "phonon_energy_meV": {"HSE06": 19, "DD-r²SCAN": 16, "HISS": 18, "r²SCAN": 17}, "Huang_Rhys_factor": {"HSE06": 8.4, "DD-r²SCAN": 8.1, "HISS": 12.0, "r²SCAN": 6.4}}], "electron_capture": {"reaction": "Ni_Si(+1) + e⁻ → Ni_Si(0)", "centre": "attractive", "energy_released_eV": {"HSE06": 1.02, "DD-r²SCAN": 0.98, "HISS": 1.21, "r²SCAN": 0.69}, "barrier_rests_on_an_extended_curve_in": "DD-r²SCAN and r²SCAN", "barrier_on_the_curves_eV": {"HSE06": "not found, as too few points count", "DD-r²SCAN": 1.99, "HISS": "not found, as the level stops moving", "r²SCAN": "0.9 to 1.4, by where the extension begins"}, "Marcus's_barrier_eV": {"HSE06": 1.33, "DD-r²SCAN": 1.39, "HISS": 1.29, "r²SCAN": 0.83}, "emitted_light_eV": {"HSE06": 0.87, "DD-r²SCAN": 0.84, "HISS": 0.99, "r²SCAN": 0.59}, "its_width_at_0_K_eV": {"HSE06": 0.13, "DD-r²SCAN": 0.1, "r²SCAN": 0.08}, "absorbed_light_that_frees_the_carrier_eV": {"DD-r²SCAN": 1.1, "HISS": 1.38}, "doubts_on_the_cross_section": "An attractive centre often captures much faster through its hydrogen-like states.", "direct_multiphonon_cross_section_at_300_K_cm²": {"DD-r²SCAN": "under 1e-24"}, "in_HSE06": {"coupling_eV_per_u½Å": 0.0028, "coupling_taken_at": "Ni_Si(0)", "Sommerfeld_factor_at_300_K": 7.4}}, "hole_capture": {"reaction": "Ni_Si(0) + h⁺ → Ni_Si(+1)", "centre": "neutral", "energy_released_eV": {"HSE06": 0.12, "DD-r²SCAN": 0.17, "HISS": 0.22, "r²SCAN": 0.08}, "barrier_rests_on_an_extended_curve_in": "DD-r²SCAN and HISS", "barrier_on_the_curves_eV": {"HSE06": 0.0, "DD-r²SCAN": 0.01, "HISS": 0.0, "r²SCAN": 0.0}, "Marcus's_barrier_eV": {"HSE06": 0.0, "DD-r²SCAN": 0.0, "HISS": 0.0, "r²SCAN": 0.0}, "absorbed_light_that_frees_the_carrier_eV": {"HSE06": 0.27, "DD-r²SCAN": 0.31, "HISS": 0.43, "r²SCAN": 0.19}, "doubts_on_the_cross_section": "A value over 7.5e-14 cm² passes what s-wave scattering allows at 300 K, so it only shows that the capture is very fast.", "direct_multiphonon_cross_section_at_300_K_cm²": {"HSE06": 6.4e-14, "DD-r²SCAN": 1.2e-13, "HISS": 1.8e-13, "r²SCAN": 7.3e-14}, "its_range_among_the_hybrids_in_decades": 0.4, "in_HSE06": {"coupling_eV_per_u½Å": 0.038, "coupling_taken_at": "Ni_Si(+1)", "Sommerfeld_factor_at_300_K": 1.0, "coefficient_at_300_K_cm³_per_s": 9.9e-07, "cross_section_cm²": {"150 K": 1.2e-13, "450 K": 4.3e-14}, "its_activation_energy_near_300_K_eV": -0.02}}, "agreement_between_methods": {"the_level_lies": {"in the gap's lower half": "HSE06, DD-r²SCAN, HISS and r²SCAN"}, "the_electron's_capture_is": {"inverted": "HSE06, DD-r²SCAN, HISS and r²SCAN"}, "the_hole's_capture_is": {"not inverted": "HSE06 and r²SCAN", "inverted": "DD-r²SCAN and HISS"}, "range_of_λ_among_the_hybrids_as_percent_of_its_mean": 43}, "atoms_in_HSE06": {"orbital_that_takes_the_carrier": "By Löwdin's projections at x = 0.5 and one k-point, which can make like atoms differ, it has 18% on Si2 (mostly p), 16% on Ni1 (mostly d) and 13% on Si1 (mostly p), and 10% on the half of the atoms that is furthest from the defect.", "bonds_and_near_distances_that_change_most_Å_from_+1_to_0": ["Si2–Ni1 2.280 → 2.240", "Si1–Ni1 2.280 → 2.240", "Si5–Si1 2.399 → 2.434", "Si6–Si2 2.399 → 2.434", "Si8–Si4 2.394 → 2.425", "Si7–Si3 2.395 → 2.425"], "columns": "atom | place at x = 0, in Å from the defect's middle | move to x = 1, in Å | moments at x = 0 and 1, in μB", "nearest_atoms": ["Ni1 | 0.00 0.00 0.00 | -0.08 0.00 -0.01 | 0.33 0.00", "Si1 | -1.20 -1.42 1.32 | 0.07 -0.08 -0.04 | 0.11 0.00", "Si2 | -1.20 1.42 -1.33 | 0.06 0.09 0.04 | 0.11 0.00", "Si3 | 1.36 1.35 1.25 | -0.07 0.02 -0.08 | 0.04 0.00", "Si4 | 1.36 -1.34 -1.26 | -0.07 -0.03 0.09 | 0.04 0.00", "Si5 | -2.59 0.00 2.67 | 0.06 -0.03 -0.05 | 0.00 0.00", "Si6 | -2.59 0.00 -2.67 | 0.05 0.03 0.05 | 0.00 0.00", "Si7 | 2.74 -0.01 2.66 | -0.05 0.02 -0.05 | 0.01 0.00", "Si8 | 2.74 0.01 -2.67 | -0.05 -0.03 0.05 | 0.01 0.00"]}, "curves_in_HSE06": {"columns": "x | Q in u½Å | the cell's energy in eV above its own minimum, of Ni_Si(+1) | of Ni_Si(0). Brackets mark a point that the curve leaves out, as one charge's electrons are changing their state there or before it, and a dash one that wasn't obtained.", "points": ["-4.63 | -8.88 | (2.606) | –", "-3.55 | -6.82 | (1.393) | (1.835)", "-0.99 | -1.91 | (0.103) | (0.624)", "0.00 | 0.00 | 0.000 | 0.158", "0.25 | 0.48 | 0.009 | 0.089", "0.50 | 0.96 | 0.035 | 0.040", "0.75 | 1.44 | 0.077 | 0.010", "1.00 | 1.92 | 0.132 | 0.000", "1.94 | 3.72 | (0.412) | 0.138", "2.97 | 5.69 | – | 0.595", "4.03 | 7.73 | – | 1.396", "5.16 | 9.89 | – | 2.601"]}, "host_crystal": {"primitive_cell_Å": ["0.0000 2.7221 -2.7221", "-2.7221 -2.7221 0.0000", "0.0000 2.7221 2.7221"], "supercell_matrix": [[-3, -6, -3], [-3, 0, 3], [-3, 0, -3]], "nearest_image_Å": 16.3, "means_over_directions_in_HSE06": {"optical_permittivity": 11.22, "static_permittivity": 11.2}, "masses_of_one_band_and_valley_in_HSE06": {"electron": {"density_of_states": 0.32, "harmonic_mean": 0.26}, "hole": {"density_of_states": 0.57, "harmonic_mean": 0.22}}}, "notes_on_the_results": {"notes_with_values_in_HSE06_unless_they_name_another_method": ["In the search for starts Ni_Si(0) had another spin within 0.1 eV, so its spin is undecided.", "At the other charge's structure Ni_Si(0) has a lower electronic state than the one whose values are given: by 0.06 eV in DD-r²SCAN (net spin 0 μB) and 0.08 eV in HISS (net spin 0 μB).", "In HISS the level stops moving along the line before it reaches the conduction band. An excited state, which an extended curve may follow, or other motions could still take it there, so this doesn't show that electrons are captured slowly.", "In HISS the curves leave out one or more points at or between the minima, from where the energy or slope breaks from their trend, so barriers beyond that are less sure."]}, "run_times": ["HSE06 relaxation and search for lower electronic states in our DFT code, 3 runs (216 atoms): 43 to 104 s each on one H200.", "HSE06 in our DFT code: both charges' relaxations, the points of both curves, and the searches for lower electronic states (216 atoms): 471 s on one H200.", "HSE06 relaxation of the perfect supercell, and band edges in the primitive cell, in our DFT code (216 atoms): 15 s on one H200.", "HSE06 electron–phonon couplings with the band edges in our DFT code (216 atoms): 308 s on one H200.", "DD-r²SCAN in our DFT code: both charges' relaxations, the points of both curves, and the searches for lower electronic states (216 atoms): 911 s on one H200.", "DD-r²SCAN relaxation of the perfect supercell, and band edges in the primitive cell, in our DFT code (216 atoms): 21 s on one H100.", "HISS in our DFT code: both charges' relaxations, the points of both curves, and the searches for lower electronic states (216 atoms): 719 s on one H200.", "HISS relaxation of the perfect supercell, and band edges in the primitive cell, in our DFT code (216 atoms): 27 s on one H200.", "r²SCAN in our DFT code: both charges' relaxations, the points of both curves, and the searches for lower electronic states (216 atoms): 2,645 s on 32 vCPUs (AMD EPYC).", "r²SCAN relaxation of the perfect supercell, and band edges in the primitive cell, in our DFT code (216 atoms): 62 s on 32 vCPUs (AMD EPYC)."]}